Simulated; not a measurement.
{"formula": "Tl3OF", "space_group": "P2_1/m", "property": "refractive index and optical absorption", "method": {"name": "r²SCAN+rVV10 by independent particles, moved to HSE06's gap, without excitons, local fields, phonons or spin–orbit coupling", "program": "dft", "known_error": "In our tests on 54 crystals with direct gaps over 1.2 eV, it missed the refractive index measured below the gap by 3% on average, while Abbe numbers were about a quarter too high, and absorption near the edge was often only half the measured."}, "notes": ["Local fields would lower the index and the absorption most for light polarised perpendicular to its layers. In our tests on four layered semiconductors, that index less the one within the layers was 0.2 to 0.6 too high, so a large birefringence may be half the real one, and a small one many times too small or of the wrong sign. If p, d or f levels of Tl form a band edge, spin–orbit coupling mixes them, which can brighten a weak or forbidden transition, though not one that parity forbids, and can shrink the spread between polarisations.", "The onsets share the error of HSE06's gap. In our tests on 150 semiconductors to which it gave 1 to 4 eV, HSE06 missed the measured gap by 0.3 eV on average, and was up to about 1 eV too narrow in ionic ones.", "In our tests on five halides of Tl or Pb, HSE06's gap with the coupling was 0.4 to 1.0 eV narrower than the measured one.", "Coordinates of k are in the reciprocal axes of the conventional cell."], "caution": "Some of these results are doubtful; see the notes after them.", "values": {"refractive_index_at_long_wavelengths": 2.66, "electronic_permittivity": 7.09, "refractive_index_at_589_nm": 3.2, "refractive_index_at_589_nm_by_polarisation": {"nearly perpendicular to the bc plane": 3.02, "along b": 3.1, "at 4° from c": 3.48}, "birefringence_at_long_wavelengths": 0.27, "birefringence_at_589_nm": 0.46, "abbe_number": null, "onset_of_direct_absorption_at_1_per_μm_eV": 1.45, "onset_above_band_gap_eV": 0.37, "onset_of_direct_absorption_at_10_per_μm_eV": 2.0, "direct_absorption_at_589_nm_per_μm": 13, "efficiency_of_an_ideal_solar_cell_0.5_μm_thick_by_direct_absorption_percent": 21.9}, "structure": {"cell": {"a": 7.379, "b": 3.574, "c": 9.649, "beta": 107.4}, "sites": [["Tl", "2e", 0.0135, 0.25, 0.3109], ["Tl", "2e", 0.2824, 0.25, 0.9833], ["Tl", "2e", 0.5109, 0.25, 0.3398], ["O", "2e", 0.6222, 0.25, 0.1483], ["F", "2e", 0.8393, 0.25, 0.4943]], "relaxed_in": "r²SCAN+rVV10", "starting_structure": "a calculated one from the Alexandria database"}, "ground_state": {"method": "r²SCAN+rVV10", "program": "dft", "energy_above_hull_meV_per_atom": 103, "magnetic_order": "none"}, "notes_on_the_results": {"notes": ["Every transition is moved up by 0.31 eV, which makes the least direct gap 1.45 eV, as in HSE06. The band gap in HSE06 is 1.08 eV, and without phonons nothing is absorbed between the two.", "The transition across r²SCAN+rVV10's least direct gap, at a point near k = (0.31, 0.44, −0.37), is weak: its Kane energy 2|p|²/m is 0.16 eV, as a mean over polarisations. The first transition at that point whose mean Kane energy is 1 eV or more lies 1.31 eV higher.", "Some polarisation reaches 1 per μm at 1.45 eV, and at 1.55 eV all of them do, a spread of 0.11 eV. The first polarisation lies at 30° from a and the last along b, 90° apart.", "Up to 8 eV, the mean ε₂, smoothed by 0.1 eV, has peaks of 6.5 at 2.8 eV and 7.0 at 5.0 eV.", "Light of 589 nm lies above the direct gap, so the index there is the real part of a complex one, which we haven't tested and which can change fast with the wavelength. The mean index doesn't rise from 656 nm to 486, where it is 3.18 and 2.99, so it has no Abbe number.", "Sunlight (AM1.5G) offers 44.5 mA/cm² above the band gap of 1.08 eV, of which a film 500 nm thick on a mirror, with no reflection at its front, absorbs 30.4 by direct transitions. With only the radiative loss of a perfect absorber with that gap, a film's efficiency would be 21.9%. With so indirect a gap a real film also absorbs with a phonon's help, as silicon does, and could be far more efficient.", "Spin–orbit coupling, which is left out, narrows the least direct gap by 0.09 eV, and may move the onsets by as much.", "The remaining notes are on the crystal's structure and ground state.", "At its size, the gap in r²SCAN+rVV10 is typically 20 to 40% too narrow, by our tests, and can be under half the real one."]}, "run_times": {"this_property": ["HSE06 single point with band energies (10 atoms, 70 k-points, bands at 15 k-points): 12 s on 16 vCPUs (AMD EPYC).", "r²SCAN+rVV10 single point with independent-particle optics (10 atoms, 120 k-points, 60-point k-mesh for the optics, 97 bands, k·p interpolation between the k-points): 79 s on 4 vCPUs (Intel Xeon).", "r²SCAN+rVV10 single point with independent-particle optics (10 atoms, 120 k-points, 1 k-point for the optics, 16 empty bands): 47 s on 4 vCPUs (Intel Xeon).", "Together these used 12 vCPU-minutes."]}}